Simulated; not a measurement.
{"formula": "Pd12Cu3In", "space_group": "P4/mmm", "property": "plasma frequency and Fermi velocity", "method": {"name": "r²SCAN", "program": "The DFT code and BoltzTraP2 26.3.1", "known_error": "In our tests on 28 metals, its plasma frequencies missed the measured ones by 13% in the median and were mostly too high, most of all in the magnets Fe and FeSn, at 1.7 and 2.6 times the measured."}, "notes": ["The sums over the Fermi surface are at 300 K, without spin–orbit coupling. The plasma frequency is Drude's, unscreened. All electrons are taken to have one mean free path λ, which isn't calculated. Correlations that make electrons heavier are left out."], "caution": "Some of these results are doubtful; see the notes after them.", "values": {"plasma_frequency_eV": 5.24, "rms_fermi_velocity_1e5_m_per_s": 3.8, "resistivity_times_mean_free_path_1e-16_ohm_m2": 8.56, "lowest_plasma_frequency_eV": 5.05, "highest_plasma_frequency_eV": 5.33, "resistivity_times_mean_free_path_along_best_axis_1e-16_ohm_m2": 8.1, "resistivity_times_mean_free_path_along_worst_axis_1e-16_ohm_m2": 9.64}, "structure": {"cell": {"a": 3.89, "c": 15.431}, "sites": [["Pd", "1a", 0, 0, 0], ["Pd", "1b", 0, 0, 0.5], ["Pd", "2g", 0, 0, 0.2435], ["Pd", "4i", 0, 0.5, 0.1217], ["Pd", "4i", 0, 0.5, 0.3665], ["Cu", "1c", 0.5, 0.5, 0], ["Cu", "2h", 0.5, 0.5, 0.2442], ["In", "1d", 0.5, 0.5, 0.5]], "relaxed_in": "r²SCAN", "starting_structure": "a calculated one from the Alexandria database"}, "ground_state": {"method": "r²SCAN", "program": "dft", "energy_above_hull_meV_per_atom": 18, "magnetic_order": "none"}, "notes_on_the_results": {"notes": ["The plasma frequency is 5.33 eV in the ab plane and 5.05 along c, with a root mean square of 5.24. On their own k-mesh, these sums have 1.06 states per eV and atom at the Fermi level.", "The resistivity times λ is 8.10 × 10⁻¹⁶ Ω m² in the ab plane and 9.64 along c, with a harmonic mean of 8.56.", "A check of the slopes at some points suggests that the interpolation makes the plasma frequency about 4% too low."]}, "run_times": {"this_property": ["r²SCAN single point with band energies, 41 runs (16 atoms, 196 k-points): from 19 s (bands at 44 k-points) to 80 s (bands at 320 k-points) on 16 vCPUs, summing to 25 min.", "BoltzTraP2, band interpolation and Boltzmann transport, 5 runs (16 atoms): from 4 s (12 bands, 44 irreducible k-points) to 30 s (12 bands, 1,467 irreducible k-points) on 4 vCPUs (AMD EPYC), summing to 58 s.", "BoltzTraP2, band interpolation and Boltzmann transport, 2 runs (16 atoms, 12 bands): 92 s (3,876 irreducible k-points) and 9.0 min (10,404 irreducible k-points) on 32 vCPUs.", "Together these used 12 vCPU-hours."]}}